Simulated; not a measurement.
{"material": "amorphous SiO₂/largely crystalline HfO₂ with an oxide layer of 75% Dy and 25% Sc", "family": "dipole layers between amorphous silica and largely crystalline hafnia", "design": {"dopant": "Sc", "codopant": "Dy", "share": 75}, "added_cations_1e14_per_cm2": {"Dy": 5.44, "Sc": 1.81}, "method": "Learned potentials made this structure. NEP89 quenched the two films, and PET-MAD relaxed them, and then, with every mass set to 25 u, melted the middle of the stack at 5000 K, held it at 3200 K for 4.5 ps, cooled it to 1400 K in 9 ps and then to 100 K, and relaxed it. r²SCAN in our DFT code at 500 eV (PAW, Γ point, dipole correction) then relaxed it for up to 12 steps, towards 0.12 eV/Å. Atoms tagged 0 stayed where the potentials put them, and those tagged 2 moved as one body. The undoped stacks' and crystalline oxides' values were calculated beforehand in our DFT code, with the same PAW files. A threshold shift is the vacuum step of a blank, which is the same stack with a layer of HfO₂, less this stack's. The learned potential is poor for open 4f shells, so it melted Y in place of Dy, and only the DFT relaxation tells the two apart. There Dy is trivalent, with its 4f electrons held in the core, so their levels are left out of the gap.", "check_against_measurements": "This method missed its check: for six elements, differences between mean shifts were 0.32 V off, where 0.25 was allowed and predicting no change gives 0.44. That supports a large change's direction, and not its size. The other quantities are unchecked. Measured with Dy alone, in other stacks: about −0.25 V from a 1 nm cap, of which an unknown share reached the interface (Van Elshocht et al., Journal of Vacuum Science and Technology B 27, 209, 2009). Measured with Sc alone, in other stacks: −0.05 V for a whole film of its oxide, with fixed charge taken out (Adachi et al., ECS Transactions 11(4), 157, 2007).", "limits": "There is no silicon channel, gate metal or fixed charge, and the layer was put at the interface by hand. The potentials have no explicit long-range electrostatics. PET-MAD's energies favour large dipoles more than r²SCAN's do, so it probably exaggerates differences between layers. The slab's free faces can set its gap. The melt's height is fixed by an assumed volume for each oxide, which the added thickness mostly repeats.", "note": "This is one small glass. Its step scatters from glass to glass by 0.6 to 1.2 V, depending on the layer, so only the mean of many is a prediction. A state's shares are as our DFT code divides it among the atoms, and another division would give other shares.", "caution": "Some of these results are doubtful; see the notes after them.", "zero_of_the_shifts": "The blank only adds HfO₂ to HfO₂, which should shift nothing, yet its vacuum step lies 0.26 ± 0.05 V from that of the stack with no layer, for an unknown cause. So the zero of these shifts is unsure by about that much, and those from the blank were mostly more negative than the measured ones.", "threshold_shift_of_all_cells_V": {"mean": -0.432, "standard_error": 0.078, "cells": 127, "mean_from_the_stack_with_no_layer": -0.169}, "r2SCAN": {"vacuum_step_hafnia_less_silica_eV": -0.844, "slab_gap_eV": 4.249, "highest_filled_state_shares": {"O": 0.95, "Si": 0.0, "Hf": 0.05, "Dy": 0.0, "Sc": 0.0}, "lowest_empty_state_shares": {"O": 0.39, "Si": 0.02, "Hf": 0.26, "Dy": 0.04, "Sc": 0.3}, "threshold_shift_V": -0.676, "largest_force_left_eV_per_angstrom": 0.077, "dopants": {"Dy": {"effective_coordination_number": 5.07, "oxygen_bond_angstrom": 2.271, "share_of_its_oxygens_on_Si": 0.58, "share_of_its_oxygens_on_Hf": 0.35}, "Sc": {"effective_coordination_number": 4.26, "oxygen_bond_angstrom": 2.063, "share_of_its_oxygens_on_Si": 0.25, "share_of_its_oxygens_on_Hf": 0.5}}, "Si_O_Si_bridges": 42, "oxygens_on_one_Si": 12, "O_O_bonds": 0}, "structure_from_the_learned_potentials": {"cell_angstrom": [10.5, 10.5, 29.0], "elements": "O Si O Si O O O Si O O Si Si O O Si Si O Si O Si O O O O O O Si O O Si Si O Si O O O O O O O O O Si O Si Si Si Si O O O O O O O O Si Si O O O O Si Si O O Si O O O O Si O O Hf O Hf O O O O O O O Hf Hf O Hf O O O O O O O O O O O Hf O Hf O O O Hf Hf O Hf O Hf O O O O Hf O O O O O Hf Hf Hf O Hf O Hf O O O O O Hf Hf O Hf Hf Hf O Hf O Hf O O O Dy Dy O O O Dy Dy O O Sc Sc O Dy O Dy O O O", "tags": "10011010111001110001011000111001110010000001100101111000100010110011111012112111111111122212211122222221211122212221212122211111222121122221112211111111111111111111", "positions_angstrom": [[7.797, 5.363, 12.744], [8.084, 5.656, 6.508], [2.458, 1.23, 7.705], [0.849, 0.995, 12.076], [4.059, 6.186, 9.874], [4.621, 7.228, 5.414], [2.538, 2.968, 9.768], [8.967, 0.831, 7.093], [3.466, 7.192, 12.379], [5.915, 8.42, 10.624], [2.955, 3.145, 11.332], [7.81, 8.662, 6.71], [7.625, 8.585, 8.343], [8.24, 7.171, 10.229], [3.043, 6.278, 11.178], [6.653, 9.269, 9.438], [8.011, 5.58, 8.137], [2.859, 3.557, 5.676], [8.404, 7.239, 6.182], [8.87, 8.142, 11.332], [5.014, 1.647, 7.151], [8.782, 0.213, 14.24], [10.282, 4.815, 13.324], [6.356, 9.006, 6.078], [0.539, 3.223, 7.873], [4.599, 8.04, 7.877], [6.596, 1.075, 11.042], [9.394, 4.982, 10.645], [5.412, 9.295, 16.439], [5.016, 5.669, 5.828], [3.93, 6.607, 8.303], [5.614, 0.09, 11.984], [1.233, 7.378, 9.11], [2.715, 4.732, 11.726], [9.648, 1.973, 6.144], [4.716, 5.544, 7.405], [0.933, 0.712, 10.46], [10.43, 6.488, 8.861], [6.643, 5.344, 5.744], [5.637, 10.237, 8.667], [2.336, 6.854, 8.061], [2.965, 3.714, 7.287], [6.07, 1.26, 8.298], [7.339, 1.806, 12.28], [6.131, 9.001, 12.152], [10.417, 3.417, 6.354], [4.815, 8.59, 6.348], [6.203, 0.187, 16.857], [9.85, 0.458, 8.387], [7.5, 10.434, 10.277], [8.349, 2.71, 14.44], [1.822, 2.347, 12.286], [1.684, 6.983, 10.601], [3.967, 4.629, 5.081], [7.546, 1.38, 7.651], [0.984, 8.976, 8.952], [8.612, 1.556, 13.331], [3.644, 0.997, 6.562], [3.87, 9.921, 6.132], [9.304, 4.615, 6.124], [4.344, 2.617, 11.894], [1.226, 3.705, 5.372], [8.996, 5.976, 9.402], [9.295, 5.461, 12.232], [8.76, 9.914, 6.305], [3.258, 1.998, 5.316], [0.093, 10.152, 9.583], [5.448, 8.512, 13.493], [6.068, 1.985, 9.787], [9.719, 7.171, 12.339], [9.904, 1.685, 12.379], [2.073, 2.758, 8.239], [0.945, 7.796, 14.872], [3.254, 9.226, 22.098], [8.616, 4.031, 18.595], [6.525, 5.056, 18.572], [1.501, 8.112, 22.383], [3.72, 4.337, 18.006], [8.532, 7.997, 20.201], [1.336, 7.991, 20.232], [3.472, 10.047, 19.049], [6.866, 7.956, 18.192], [4.947, 2.29, 20.154], [5.175, 7.8, 20.168], [3.077, 1.41, 19.782], [5.495, 3.88, 17.296], [3.546, 0.177, 14.429], [10.252, 0.199, 23.486], [8.501, 4.296, 23.912], [5.0, 4.296, 23.919], [1.918, 9.817, 16.622], [8.503, 1.49, 23.861], [1.504, 9.55, 23.91], [2.973, 7.729, 17.966], [2.616, 1.915, 17.794], [0.55, 5.155, 18.878], [10.251, 9.226, 22.097], [8.5, 9.548, 23.912], [5.001, 6.739, 23.862], [3.253, 5.446, 23.488], [10.249, 1.449, 21.901], [3.254, 0.195, 23.489], [1.498, 6.74, 23.855], [8.396, 0.178, 19.815], [1.498, 1.492, 23.858], [10.233, 1.321, 19.739], [10.344, 6.737, 19.798], [3.741, 7.28, 15.284], [6.752, 0.197, 23.488], [3.254, 3.976, 22.097], [8.5, 2.861, 22.386], [10.221, 10.496, 18.1], [6.748, 3.977, 22.098], [3.253, 1.449, 21.906], [5.002, 9.547, 23.915], [1.775, 3.878, 17.966], [6.746, 6.7, 21.906], [0.75, 2.015, 15.398], [6.749, 9.228, 22.096], [1.561, 2.748, 20.144], [10.251, 6.698, 21.902], [8.5, 8.112, 22.386], [6.75, 5.445, 23.49], [1.5, 9.269, 18.541], [5.921, 4.98, 15.757], [8.585, 9.211, 18.437], [5.651, 1.527, 16.129], [4.7, 8.654, 18.428], [1.504, 4.298, 23.912], [3.253, 6.699, 21.904], [5.005, 1.49, 23.864], [3.341, 2.792, 14.939], [8.503, 6.737, 23.856], [2.454, 1.078, 15.892], [6.89, 6.675, 19.763], [10.253, 3.974, 22.097], [5.002, 8.109, 22.387], [1.503, 2.86, 22.384], [10.252, 5.446, 23.485], [10.214, 7.956, 18.125], [6.798, 1.492, 19.784], [1.37, 0.203, 20.024], [5.001, 2.859, 22.389], [6.75, 1.451, 21.904], [10.203, 2.658, 18.2], [7.777, 8.79, 12.372], [7.947, 5.0, 14.856], [2.748, 8.702, 13.739], [9.74, 9.317, 10.704], [7.821, 7.308, 15.098], [8.835, 4.163, 16.654], [4.852, 1.739, 13.835], [1.484, 3.811, 14.263], [1.156, 10.188, 12.942], [8.509, 2.691, 20.259], [5.742, 7.591, 15.225], [2.12, 6.925, 16.258], [8.625, 5.532, 19.904], [9.45, 8.531, 14.309], [1.599, 4.895, 16.228], [9.234, 1.778, 16.278], [5.921, 0.117, 18.505], [7.102, 2.613, 18.104], [7.832, 10.445, 16.834]]}, "structure_after_r2SCAN": {"cell_angstrom": [10.5, 10.5, 29.0], "elements": "O Si O Si O O O Si O O Si Si O O Si Si O Si O Si O O O O O O Si O O Si Si O Si O O O O O O O O O Si O Si Si Si Si O O O O O O O O Si Si O O O O Si Si O O Si O O O O Si O O Hf O Hf O O O O O O O Hf Hf O Hf O O O O O O O O O O O Hf O Hf O O O Hf Hf O Hf O Hf O O O O Hf O O O O O Hf Hf Hf O Hf O Hf O O O O O Hf Hf O Hf Hf Hf O Hf O Hf O O O Dy Dy O O O Dy Dy O O Sc Sc O Dy O Dy O O O", "tags": "10011010111001110001011000111001110010000001100101111000100010110011111012112111111111122212211122222221211122212221212122211111222121122221112211111111111111111111", "positions_angstrom": [[7.776, 5.48, 12.613], [8.084, 5.656, 6.508], [2.458, 1.23, 7.705], [0.884, 1.059, 12.061], [4.055, 6.221, 9.889], [4.621, 7.228, 5.414], [2.526, 3.024, 9.752], [8.967, 0.831, 7.093], [3.421, 7.26, 12.418], [5.934, 8.46, 10.633], [2.987, 3.202, 11.296], [7.81, 8.662, 6.71], [7.625, 8.585, 8.343], [8.248, 7.188, 10.218], [3.046, 6.342, 11.2], [6.667, 9.288, 9.435], [8.011, 5.58, 8.137], [2.859, 3.557, 5.676], [8.404, 7.239, 6.182], [8.881, 8.172, 11.307], [5.014, 1.647, 7.151], [8.915, 0.364, 14.143], [10.237, 4.904, 13.29], [6.356, 9.006, 6.078], [0.539, 3.223, 7.873], [4.599, 8.04, 7.877], [6.653, 1.115, 10.997], [9.399, 4.972, 10.599], [5.474, 9.676, 16.289], [5.016, 5.669, 5.828], [3.93, 6.607, 8.303], [5.677, 0.157, 11.958], [1.232, 7.38, 9.108], [2.704, 4.782, 11.753], [9.648, 1.973, 6.144], [4.716, 5.544, 7.405], [0.975, 0.72, 10.45], [10.43, 6.488, 8.861], [6.643, 5.344, 5.744], [5.637, 10.237, 8.667], [2.336, 6.854, 8.061], [2.965, 3.714, 7.287], [6.07, 1.26, 8.298], [7.393, 1.886, 12.206], [6.178, 9.063, 12.149], [10.417, 3.417, 6.354], [4.815, 8.59, 6.348], [6.25, 0.564, 16.716], [9.85, 0.458, 8.387], [7.534, 10.466, 10.228], [8.361, 2.865, 14.337], [1.913, 2.365, 12.255], [1.678, 6.988, 10.597], [3.967, 4.629, 5.081], [7.546, 1.38, 7.651], [0.984, 8.976, 8.952], [8.682, 1.703, 13.256], [3.644, 0.997, 6.562], [3.87, 9.921, 6.132], [9.304, 4.615, 6.124], [4.432, 2.753, 11.751], [1.226, 3.705, 5.372], [8.992, 5.988, 9.388], [9.292, 5.522, 12.151], [8.76, 9.914, 6.305], [3.258, 1.998, 5.316], [0.114, 10.17, 9.579], [5.486, 8.586, 13.486], [6.088, 2.013, 9.757], [9.771, 7.215, 12.281], [9.962, 1.826, 12.282], [2.073, 2.758, 8.239], [1.17, 7.98, 14.869], [3.314, 9.727, 21.896], [8.511, 4.41, 18.377], [6.535, 5.454, 18.434], [1.562, 8.613, 22.182], [3.752, 4.872, 17.767], [8.562, 8.466, 20.009], [1.374, 8.539, 20.063], [3.542, 10.491, 18.882], [6.96, 8.318, 17.932], [5.005, 2.747, 19.967], [5.275, 8.267, 19.958], [3.161, 1.848, 19.598], [5.477, 4.305, 17.113], [3.668, 0.496, 14.255], [10.313, 0.7, 23.284], [8.561, 4.798, 23.71], [5.06, 4.797, 23.718], [1.998, 10.293, 16.442], [8.564, 1.992, 23.659], [1.564, 10.052, 23.708], [2.954, 8.199, 17.864], [2.802, 2.368, 17.626], [1.036, 5.896, 18.65], [10.312, 9.727, 21.895], [8.561, 10.049, 23.71], [5.062, 7.24, 23.661], [3.314, 5.947, 23.286], [10.309, 1.95, 21.7], [3.314, 0.696, 23.287], [1.559, 7.241, 23.653], [8.475, 0.636, 19.649], [1.558, 1.993, 23.657], [10.286, 1.798, 19.562], [10.466, 7.231, 19.583], [3.927, 7.524, 15.4], [6.812, 0.698, 23.287], [3.315, 4.478, 21.896], [8.561, 3.362, 22.184], [10.245, 11.019, 17.883], [6.808, 4.478, 21.897], [3.314, 1.95, 21.704], [5.063, 10.048, 23.714], [1.811, 4.277, 17.864], [6.807, 7.201, 21.705], [0.925, 2.346, 15.201], [6.81, 9.729, 21.894], [1.655, 3.236, 19.947], [10.312, 7.2, 21.7], [8.561, 8.613, 22.184], [6.811, 5.946, 23.288], [1.547, 9.754, 18.337], [6.046, 5.488, 15.665], [8.62, 9.672, 18.256], [5.624, 1.883, 16.015], [4.705, 9.07, 18.233], [1.565, 4.799, 23.71], [3.314, 7.201, 21.703], [5.066, 1.991, 23.663], [3.545, 3.164, 14.729], [8.564, 7.238, 23.654], [2.66, 1.494, 15.718], [6.968, 7.13, 19.554], [10.313, 4.476, 21.895], [5.062, 8.61, 22.186], [1.564, 3.362, 22.183], [10.313, 5.947, 23.284], [10.264, 8.468, 17.943], [6.83, 1.897, 19.615], [1.422, 0.702, 19.811], [5.061, 3.36, 22.187], [6.811, 1.952, 21.703], [10.315, 3.193, 18.081], [7.813, 8.851, 12.341], [8.059, 5.291, 14.722], [2.967, 8.891, 13.82], [9.744, 9.358, 10.693], [8.042, 7.544, 14.986], [8.898, 4.384, 16.474], [5.04, 2.001, 13.688], [1.646, 4.142, 14.069], [1.129, 10.252, 12.963], [8.534, 3.156, 20.053], [5.954, 7.768, 15.278], [2.256, 7.074, 16.297], [8.778, 6.011, 19.5], [9.728, 8.764, 14.184], [1.623, 5.11, 16.037], [9.451, 2.104, 16.142], [6.008, 0.472, 18.374], [7.024, 3.021, 17.951], [7.876, 10.886, 16.67]]}, "notes_on_the_results": {"known_limit": "Where our DFT code holds a lanthanide's 4f shell in the core, it uses pslibrary's PAW files with an added f projector. That projector was set by agreement with VASP, so a repeat in VASP isn't wholly independent. "}, "run_times": ["melt and quench of 2 cells with the learned potential PET-MAD, 64 runs (164 atoms): 2,870 to 5,125 s each on 4 vCPUs (AMD EPYC).", "r²SCAN relaxation in our DFT code, 128 runs (164 atoms): 122 to 1,159 s each on 16 vCPUs (AMD EPYC, Intel Xeon).", "HSE06 single point in our DFT code, 4 runs (164 atoms): 461 to 818 s each on 16 vCPUs (AMD EPYC, Intel Xeon)."]}